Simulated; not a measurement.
{"formula": "SrMgGe3", "space_group": "Cmcm", "property": "optical response and colour of a metal", "method": {"name": "r²SCAN", "program": "dft", "known_error": "In our tests on 21 metals, its reflectance near 633 nm missed the measured one by 4 percentage points in the median, but by 19 to 28 in copper, TiN and AuAl₂, and in an earlier test by 38 in VN."}, "notes": ["The spectrum is that of independent particles, without local fields or spin–orbit coupling. The free electrons' damping isn't calculated, but taken as 0.1 eV. The transitions between bands are smeared by 0.1 eV, and their lifetimes, which would smooth peaks and dips, are left out.", "A reflectance is a flat surface's at normal incidence, and the colour is that of its mirror reflection in daylight. They and ε are means over polarisations. The film is free-standing and has that mean ε, and the sunlight is AM1.5G. The sphere is far smaller than the wavelength, and a value for a range is a mean over photon energy. The dip is the lowest clear local minimum from 390 to 750 nm, and its place is only rough.", "The lowest plasmon is taken as the first energy at which ε₁ rises through zero with an ε₂ under 2, or under 5 if that zero is sharp. The strongest peak of energy loss can lie far higher. Over 8 eV ε₁ often grazes zero, so the plasmon can be many eV wide, and another zero could have counted. Its energy hasn't been tested against measurement."], "values": {"unscreened_plasma_energy_of_free_electrons_eV": 4.11, "least_unscreened_plasma_energy_over_polarisations_eV": 3.28, "polarisation_of_plasmon_and_onset": "along c", "lowest_plasmon_eV": 13.6, "interband_onset_eV": null, "reflectance_percent": {"450 nm": 47, "550 nm": 40, "633 nm": 37, "650 nm": 36}, "permittivity_at_633_nm": {"ε1": 5.7, "ε2": 12}, "dip_in_reflectance": {"wavelength_nm": 660, "reflectance_percent": 36}, "interband_ε2": {"0.5 eV": 34, "0.75 eV": 28, "1 eV": 15, "1.25 eV": 14, "1.5 eV": 17, "2 eV": 12, "3 eV": 18, "5 eV": 6.7}, "colour_CIELAB": {"L*": 70, "a*": 0, "b*": -7, "C*": 7}, "sunlight_absorbed_by_an_opaque_piece_percent": 50, "daylight_through_a_10_nm_film_percent": 32, "width_of_hyperbolic_range_eV": 0.0, "absorption_of_a_small_sphere_in_water_um2_per_um3": {"400 to 700 nm": 11, "700 to 1350 nm": 11}, "mean_interband_ε2_from_800_to_2500_nm": 20}, "structure": {"cell": {"a": 4.333, "b": 27.116, "c": 3.993}, "sites": [["Sr", "4c", 0, 0.0809, 0.25], ["Mg", "4c", 0, 0.7948, 0.25], ["Ge", "4c", 0, 0.3633, 0.25], ["Ge", "4c", 0, 0.4736, 0.25], ["Ge", "4c", 0, 0.6947, 0.25]], "relaxed_in": "r²SCAN", "starting_structure": "a calculated one from the Alexandria database"}, "ground_state": {"method": "r²SCAN", "program": "dft", "energy_above_hull_meV_per_atom": 95, "magnetic_order": "none"}, "notes_on_the_results": {"notes": ["The free electrons' plasma energy is 4.11 eV (4.3 along a, 3.3 along b and 4.6 along c). The plasmon is given for light polarised along c, where the crystal conducts best. That polarisation's ε₁ first rises through zero at 1.21 eV, but with an ε₂ of 10 that is too damped to count as a plasmon. The lowest zero that is sharp, or has little loss, is the plasmon at 13.60 eV.", "Up to 8 eV, the mean ε₂ of the transitions between bands has a local peak of 18 at 2.9 eV. For light polarised along c, the ε₂ of the transitions between bands is already over 1 at 0.3 eV, the lowest energy that is looked at, so no onset is given. A clear window, in which it stays under 1 just above the plasmon, is looked for only where the plasmon lies under 5 eV.", "At 633 nm, by axis, ε is 3.9 + 3.6i along a, 3.6 + 19i along b and 9.5 + 14i along c. Depending on the polarisation, it reflects 19% along a, 50% along b and 42% along c, a contrast of 31 points.", "Between 0.5 and 5 eV, a small sphere of it in water absorbs with its most prominent peak at 1.40 eV, where its cross-section for each volume is 14 μm² per μm³ and ε is −3.1 + 4.8i for the polarisation that absorbs most. By 5 eV that cross-section has risen further, to 64. The sphere's plasmon needs ε₁ near −3.5 and a small ε₂.", "From 2.77 eV to 4.37 eV, ε₁ is negative for one polarisation and positive for another, and that is the widest of several such stretches. But to count as hyperbolic it has to be larger in size than ε₂ in both, and no such range is 0.05 eV wide. Within that stretch it comes nearest at 3.32 eV, where ε is 5.5 + 11i along a, −5.9 + 14i along b and −0.50 + 19i along c."]}, "run_times": {"this_property": ["r²SCAN single point with independent-particle optics (10 atoms, 240 k-points, 140 bands, k·p interpolation between the k-points): 1.9 min on 4 vCPUs (Intel Xeon)."]}}